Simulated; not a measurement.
{"formula": "MnPd", "space_group": "P4/mmm", "property": "magnetic moments under pressure", "method": {"name": "r²SCAN, from cells of slightly less and more volume with the shape and atoms relaxed, at 0 K", "program": "dft", "known_error": "In our tests of r²SCAN on three strongly magnetic metals, the net moment's fall with pressure was within 12% of the measured one in two of them, but three times too small in YFe₂, and in 29 crystals whose d ln m/d ln V was 1 or more, another meta-GGA found no magnetic order in half, and typically differed by a factor of two in the rest."}, "notes": ["r²SCAN can give V, Cr or Mn moments that are too large, or that the real metal lacks, and may then make it far too soft. In one test, on ten metals in which a third or more of the atoms were of those elements and had at least 1 μB, three bulk moduli were 24 to 43% below the measured ones, and the rest within 18%.", "The remaining notes are on the crystal's structure and ground state.", "r²SCAN can give a metal moments that are too large, or that the real one lacks, and can choose the wrong order.", "r²SCAN's large moments on Mn made several metals' volumes over 5% too large in our tests."], "caution": "The crystal's structure or ground state is in some doubt; see the notes after the results.", "values": {"log_moment_slope_with_log_volume": 0.41, "hydrostatic_bulk_modulus_GPa": 141}, "structure": {"cell": {"a": 2.847, "c": 3.626}, "sites": [["Mn", "1a", 0, 0, 0], ["Pd", "1d", 0.5, 0.5, 0.5]], "relaxed_in": "r²SCAN", "starting_structure": "a calculated one from the Materials Project"}, "ground_state": {"method": "r²SCAN", "program": "dft", "energy_above_hull_meV_per_atom": 0, "magnetic_order": "antiferromagnetic"}, "notes_on_the_results": {"notes": ["With 2% less and more volume (steps of 0.02 in ln V), and the shape and atoms relaxed, in the same magnetic order, the pressure changes by +2.96 and −2.68 GPa, which is a bulk modulus of 141 GPa. Each 1% of volume changes a by 0.40% and c by 0.20%.", "The integral of the spin density's size, which is 2.20 μB per atom, changes by −0.83% when squeezed and by +0.81% when stretched, so d ln m/d ln V is 0.41.", "The remaining notes are on the crystal's structure and ground state.", "The crystal's relaxation began in space group Pm-3m with 2 atoms in the primitive cell, and didn't keep that symmetry.", "Against the structure on which the magnetic orders were first compared, the lowest one's relaxation strains the crystal by up to 15.3%."]}, "run_times": {"this_property": ["r²SCAN relaxation in a fixed cell, 5 runs (4 atoms, 3,528 k-points, spin-polarised, 1 step): 10 to 22 s each on 16 vCPUs (AMD EPYC), summing to 76 s."]}}